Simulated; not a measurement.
{"formula": "ScF3", "space_group": "P6/mmm", "property": "refractive index and optical absorption", "method": {"name": "r²SCAN by independent particles, moved to HSE06's gap, without excitons, local fields, phonons or spin–orbit coupling", "program": "dft", "known_error": "In our tests on 54 crystals with direct gaps over 1.2 eV, it missed the refractive index measured below the gap by 3% on average, while Abbe numbers were about a quarter too high, and absorption near the edge was often only half the measured."}, "notes": ["The onsets rest on HSE06's gap, which is too narrow in such halides, and leave out excitons, which lower a real edge and so take back part of that error. In our tests on five, that gap lay from 1.5 eV under the measured edge of absorption to 0.3 above it.", "The remaining notes are on the crystal's structure and ground state.", "A real form can lie above another if it is made at high pressure or temperature. DFT can also misrank two forms, as r²SCAN puts rutile above anatase, and hcp Co above bcc.", "The gap of a halide in r²SCAN is typically 25 to 35% too narrow, by our tests."], "structure": {"cell": {"a": 7.832, "c": 4.031}, "sites": [["Sc", "3f", 0.5, 0, 0], ["F", "3g", 0.5, 0, 0.5], ["F", "6l", 0.2141, 0.4282, 0]], "relaxed_in": "r²SCAN", "starting_structure": "a measured one from the Crystallography Open Database"}, "values": {"refractive_index_at_long_wavelengths": 1.39, "electronic_permittivity": 1.92, "refractive_index_at_589_nm": 1.39, "birefringence_at_long_wavelengths": 0.001, "birefringence_at_589_nm": 0.001, "abbe_number": 75, "onset_of_direct_absorption_at_1_per_μm_eV": 9.3, "onset_above_band_gap_eV": 0.5, "onset_of_direct_absorption_at_10_per_μm_eV": 9.36, "direct_absorption_at_589_nm_per_μm": 0, "efficiency_of_an_ideal_solar_cell_0.5_μm_thick_by_direct_absorption_percent": 0.0}, "measured": ["Measured on ScF3 (Pm-3m): refractive index 1.401 (at 589 nm, only one index listed).", "Measured on ScF3 (Pm-3m): refractive index 1.401 (at 589 nm)."], "ground_state": {"method": "r²SCAN", "program": "dft", "energy_above_hull_meV_per_atom": 9, "magnetic_order": "none"}, "notes_on_the_results": {"notes": ["Every transition is moved up by 1.83 eV, which makes the least direct gap 9.16 eV, as in HSE06. The band gap in HSE06 is 8.80 eV, and without phonons nothing is absorbed between the two.", "The transition across r²SCAN's least direct gap, at M, is forbidden or nearly so: its Kane energy 2|p|²/m is under 0.01 eV. The first transition at that point whose mean Kane energy is 1 eV or more lies 0.21 eV higher.", "The polarisations' onsets lie close together: their spread, from where one reaches 1 per μm to where all do, is 0.05 eV.", "Up to 16 eV, the mean ε₂, smoothed, has peaks of 3.6 at 9.8 eV, 1.7 at 11.5 eV and 3.5 at 12.4 eV.", "The remaining notes are on the crystal's structure and ground state.", "The crystal lies 9 meV per atom above another structure of this formula, a measured one (COD 4127282) in space group Pm-3m."]}, "run_times": {"this_property": ["HSE06 single point with band energies (12 atoms, 45 k-points, bands at 6 k-points): 15 s on 16 vCPUs (AMD EPYC).", "r²SCAN single point with independent-particle optics, 2 runs (12 atoms, 112 k-points): 11 s (1 k-point for the optics, 47 empty bands) and 3.5 min (65 empty bands) on 4 vCPUs (AMD EPYC).", "Together these used 19 vCPU-minutes."]}}